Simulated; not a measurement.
{"formula": "TlBiF6", "space_group": "P-31c", "property": "effective masses", "method": {"name": "r²SCAN without spin–orbit coupling or phonons, as the bare bands' conductivity masses, averaged over each edge's carriers at 300 K", "program": "The DFT code and BoltzTraP2 26.3.1", "known_error": "Without spin–orbit coupling, masses in compounds of Tl, Pb, Bi, Po or At can be far off, and in our tests on two lead chalcogenides were about four times the measured ones or more."}, "notes": ["A carrier's mass is the harmonic mean over directions.", "The distance to the next band is the least at one k-point, among the states within 0.1 eV of the edge.", "Spin–orbit coupling on its heavy atoms can change the masses markedly.", "Coordinates of k are in the reciprocal axes of the conventional cell.", "The remaining notes are on the crystal's structure and ground state.", "The gap of a halide in r²SCAN is typically 25 to 35% too narrow, by our tests.", "With spin–orbit coupling a gap in r²SCAN is usually too narrow, so it needn't be nearer the real one than the gap without."], "structure": {"cell": {"a": 5.456, "c": 10.717}, "sites": [["Tl", "2b", 0, 0, 0], ["Bi", "2c", "1/3", "2/3", 0.25], ["F", "12i", 0.0151, 0.3241, 0.1227]], "relaxed_in": "r²SCAN", "starting_structure": "a calculated one from the Alexandria database"}, "values": {"electron_mass_mₑ": 0.95, "electron_masses_by_direction_mₑ": {"in the ab plane": 1.2, "along c": 0.7}, "electron_density_of_states_mass_mₑ": 1.7, "effective_density_of_conduction_states_at_300_K_per_cm3": 5.4e+19, "conduction_bottom_at": "near k = (0.66, −0.33, 0.43)", "distance_to_the_next_conduction_band_eV": 0.68, "hole_mass_mₑ": 2.0, "hole_masses_by_direction_mₑ": {"in the ab plane": 3.0, "along c": 1.2}, "hole_density_of_states_mass_mₑ": 4.2, "effective_density_of_valence_states_at_300_K_per_cm3": 2.2e+20, "valence_top_at": "M", "distance_to_the_next_valence_band_eV": 0.25}, "ground_state": {"method": "r²SCAN", "program": "dft", "energy_above_hull_meV_per_atom": 77, "magnetic_order": "none"}, "notes_on_the_results": {"notes": ["The remaining notes are on the crystal's structure and ground state.", "The crystal lies 77 meV per atom above another structure of this formula, one from our own calculations in space group Pmn2_1."]}, "run_times": {"this_property": ["r²SCAN single point with band energies, 3 runs (16 atoms, 48 k-points): from 8 s (bands at 1 k-point) to 13 s (bands at 29 k-points) on 4 vCPUs (Intel Xeon), summing to 34 s.", "r²SCAN single point with band energies, 4 runs (16 atoms, 48 k-points): from 13 s (bands at 243 k-points) to 29 s (bands at 320 k-points) on 16 vCPUs, summing to 95 s.", "BoltzTraP2, band interpolation and Boltzmann transport (16 atoms, 4 bands, 485 irreducible k-points): 22 s on 4 vCPUs (AMD EPYC).", "Together these used 29 vCPU-minutes."]}}